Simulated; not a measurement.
{"formula": "Ba8RhIr2", "space_group": "C2/m", "property": "Bader charges", "method": {"name": "r²SCAN+rVV10, with Bader's analysis of the density", "program": "our DFT code", "known_error": "In our tests on over 100 crystals, our DFT code's and VASP's mean charges of an element differed by 0.01 e in the median, and by about 0.3 e at most, in perchlorates, where our DFT code's match a calculation with all the electrons."}, "notes": ["Sites are numbered by element in the order of the structure's list, and are given only where an element's atoms differ by 0.05 e or more.", "A Bader charge is not an oxidation state: in a salt it's usually smaller, and in an alloy it also counts how the atoms share the space.", "Our own script averages the atoms' charges, and gives any maximum of the density on a bond between two like atoms of a non-metal or metalloid to those atoms.", "The values leave out spin–orbit coupling."], "caution": "Some of these results are doubtful; see the notes after them.", "values": {"mean_charges_e": null}, "structure": {"cell": {"a": 14.428, "b": 9.089, "c": 7.594, "beta": 93.07}, "sites": [["Ba", "4i", 0.1353, 0, 0.2981], ["Ba", "4i", 0.3842, 0, 0.705], ["Ba", "8j", 0.1332, 0.2315, 0.8334], ["Rh", "2a", 0, 0, 0], ["Ir", "4i", 0.2727, 0, 0.9895]], "relaxed_in": "r²SCAN+rVV10", "starting_structure": "a calculated one from the Alexandria database"}, "ground_state": {"method": "r²SCAN+rVV10", "program": "our DFT code", "energy_above_hull_meV_per_atom": 71, "magnetic_order": "ferromagnetic", "kind_of_order_is_decided_in_this_method": false}, "notes_on_the_results": {"notes": ["A run for this analysis departs from the ground state's: a moment differs by 0.71 μB. So one of the two isn't converged, or they are in different states. For that reason its figures, which follow, don't count as the crystal's values.", "Bader charges, in e, as each element's mean: Ba +0.70, Rh −1.78 and Ir −1.92.", "Where an element's atoms differ, their charges by site are: Ba1 +0.58, Ba2 +0.50 and Ba3 +0.87.", "The atoms' regions have mean volumes, in Å³, of: Ba 46.1, Rh 43.1 and Ir 42.6.", "The remaining notes are on the crystal's structure and ground state.", "The magnetic order is undecided, since no order with opposed spins was tried. DFT often gives a metal weak moments that the real one lacks, so this one's may not be real."]}, "run_times": {"this_property": ["Our DFT code, r²SCAN+rVV10 single point with Bader charges, 2 runs (11 atoms, 192 k-points, spin-polarised): 2.5 to 5.6 min each on 16 vCPUs (AMD EPYC)."]}}